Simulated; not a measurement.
{"formula": "LaMgAg4", "space_group": "F-43m", "property": "orbital make-up of the electronic states", "method": {"name": "r²SCAN, with Löwdin's projections of the states", "program": "our DFT code", "known_error": "In our tests on 61 crystals, our DFT code and VASP agreed within 0.05 eV on a centre and 1 point on a share nine times in ten, but another choice of orbitals often changes a share by 10 to 60% of itself, and typically moves a centre by 0.1 eV, or by 0.3 for an early metal's d and 0.7 for a metal's p."}, "notes": ["Our DFT code projects the states on free atoms' orbitals, made orthogonal by Löwdin's method, and our own script averages over energy, so counts and shares are approximate.", "A shell's centre is the mean energy of the middle 80% of its filled states, over all its element's atoms, and its marks are the means around their 10% and 90% points. Its count includes its share of the bonds, so a formally empty shell has one too.", "Energies are from the Fermi level, and states are counted down to −12 eV, or −17 for La 5d. A shell may have gaps between its marks, so its centre is a mean and needn't be a level. Weight in a distant band can pull a mark far out, and the centre too.", "Densities of states are of both spins, and are converged to about 5%, except beside narrow peaks and in dips. Those at the Fermi level are averaged over about 0.1 eV, so beside a steep edge they take in its tail.", "The d shell of La is wide enough to take in part of the neighbours' states, so its weight in the filled states and at the Fermi level can be too high.", "The f shell of La is empty in the free atom, so its count is mixed in from other states, and its weight in the filled states and at the Fermi level depends much on the projection."], "caution": "Some of these results are doubtful; see the notes after them.", "values": {"filled_shells": {"La 5d": {"electrons_per_atom": 2.6, "centre_eV": -2.18, "lower_mark_eV": -5.5, "upper_mark_eV": -0.3}, "La 4f": {"electrons_per_atom": 0.2, "centre_eV": -1.84, "lower_mark_eV": -5.4, "upper_mark_eV": -0.1}, "Ag 4d": {"electrons_per_atom": 9.8, "centre_eV": -4.97, "lower_mark_eV": -6.0, "upper_mark_eV": -3.9}}, "states_at_the_fermi_level_per_eV_per_atom": 0.49, "mean_states_per_eV_per_atom_in_ranges_from_the_fermi_level": {"−1.5 to 0 eV": 0.39, "−0.3 to 0 eV": 0.48, "0 to 0.3 eV": 0.52, "0 to 1.5 eV": 0.46}, "shares_at_the_fermi_level_percent": {"La 5d": 32, "La 4f": 7, "Ag 4d": 7, "the rest": 54}, "states_at_the_fermi_level_per_eV_per_atom_of_its_element": {"La 5d": 0.95, "La 4f": 0.19, "Ag 4d": 0.048}}, "structure": {"cell": {"a": 7.989}, "sites": [["La", "4a", 0, 0, 0], ["Mg", "4c", 0.25, 0.25, 0.25], ["Ag", "16e", 0.6239, 0.6239, 0.6239]], "relaxed_in": "r²SCAN", "starting_structure": "a calculated one from the Alexandria database"}, "ground_state": {"method": "r²SCAN", "program": "our DFT code", "energy_above_hull_meV_per_atom": 41, "magnetic_order": "none"}, "notes_on_the_results": {"notes": ["Within 1.5 eV of the Fermi level the density of states, per eV and atom and averaged over about 0.1 eV, is highest (0.90) at +1.15 eV. It stays above half of that from +0.93 to +1.43 eV. Within 1.5 eV of the Fermi level it is lowest (0.17) at +0.50 eV.", "The rest of the states lies in shells that aren't named, such as most elements' outer s, or in no orbital, as between the atoms. At the Fermi level it is so large that the named shells are a poor description. Most metals' empty p shells aren't projected on, so their neighbours' counts and shares take in part of that weight."]}, "run_times": {"this_property": ["Our DFT code, r²SCAN single point with density of states (6 atoms, 8×8×8 k-mesh, 14×14×14 k-mesh for the density of states): 28 s on 4 vCPUs (AMD EPYC)."]}}